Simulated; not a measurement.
{"formula": "Cs2AlCl5", "space_group": "P2_1/c", "property": "electric field gradients and quadrupole couplings", "method": {"name": "r²SCAN+rVV10", "program": "dft", "known_error": "In our tests on 74 crystals, 83 quadrupole couplings of various elements lay typically 10% from the measured ones, and within 25% four times in five, though small ones can be far off."}, "notes": ["The gradients are for atoms at rest. Vzz is the tensor's principal value of largest size. A coupling is the size of eQVzz/h, for the isotope's tabulated quadrupole moment Q (Stone, IAEA, INDC(NDS)-0833, 2021). A site's number counts its element's sites in the structure's order.", "The remaining notes are on the crystal's structure and ground state.", "The gap of a halide in r²SCAN+rVV10 is typically 25 to 35% too narrow, by our tests."], "caution": "The crystal's structure or ground state is in some doubt; see the notes after the results.", "structure": {"cell": {"a": 12.967, "b": 8.744, "c": 9.618, "beta": 102.22}, "sites": [["Cs", "4e", 0.0092, -0.0085, 0.2572], ["Cs", "4e", 0.3469, 0.1654, 0.0873], ["Al", "4e", 0.3141, 0.6623, 0.0765], ["Cl", "4e", 0.095, 0.2475, 1.0261], ["Cl", "4e", 0.1807, 0.8112, 0.0352], ["Cl", "4e", 0.3123, -0.0181, 0.3953], ["Cl", "4e", 0.309, -0.0228, 0.7583], ["Cl", "4e", 0.4582, 0.707, 0.6195]], "relaxed_in": "r²SCAN+rVV10", "starting_structure": "a calculated one from the Alexandria database"}, "values": {"sites": {"Cs1": {"Vzz_1e21_V_per_m2": 9.85, "asymmetry": 0.08, "isotope": "133Cs", "quadrupole_coupling_size_MHz": 0.817, "highest_NQR_line_MHz": 0.175}, "Cs2": {"Vzz_1e21_V_per_m2": -5.46, "asymmetry": 0.55, "isotope": "133Cs", "quadrupole_coupling_size_MHz": 0.453, "highest_NQR_line_MHz": 0.094}, "Al": {"Vzz_1e21_V_per_m2": -0.39, "asymmetry": 0.32, "isotope": "27Al", "quadrupole_coupling_size_MHz": 1.38, "highest_NQR_line_MHz": 0.406}, "Cl1": {"Vzz_1e21_V_per_m2": -1.23, "asymmetry": 0.44, "Vzz_axis": "towards a neighbouring Cl", "isotope": "35Cl", "quadrupole_coupling_size_MHz": 2.44, "highest_NQR_line_MHz": 1.26}, "Cl2": {"Vzz_1e21_V_per_m2": 11.4, "asymmetry": 0.06, "Vzz_axis": "towards a neighbouring Al", "isotope": "35Cl", "quadrupole_coupling_size_MHz": 22.5, "highest_NQR_line_MHz": 11.3}, "Cl3": {"Vzz_1e21_V_per_m2": 11.7, "asymmetry": 0.07, "Vzz_axis": "towards a neighbouring Al", "isotope": "35Cl", "quadrupole_coupling_size_MHz": 23.0, "highest_NQR_line_MHz": 11.5}, "Cl4": {"Vzz_1e21_V_per_m2": 11.8, "asymmetry": 0.04, "Vzz_axis": "towards a neighbouring Al", "isotope": "35Cl", "quadrupole_coupling_size_MHz": 23.2, "highest_NQR_line_MHz": 11.6}, "Cl5": {"Vzz_1e21_V_per_m2": 11.2, "asymmetry": 0.08, "Vzz_axis": "towards a neighbouring Al", "isotope": "35Cl", "quadrupole_coupling_size_MHz": 22.2, "highest_NQR_line_MHz": 11.1}}}, "ground_state": {"method": "r²SCAN+rVV10", "program": "dft", "energy_above_hull_meV_per_atom": 28, "magnetic_order": "none"}, "notes_on_the_results": {"notes": ["By Löwdin's projections, Cl2's p orbital along the axis of Vzz holds 1.67 electrons, and the two across it 1.88 each on average; Cl3's p orbital along the axis of Vzz holds 1.68 electrons, and the two across it 1.88 each on average; Cl4's p orbital along the axis of Vzz holds 1.68 electrons, and the two across it 1.88 each on average. These counts move charge from anions to cations, so they compare only between sites with like neighbours, and to about 0.03 electron. In our tests such counts followed large changes of a gradient, but not always those of about 10%.", "The remaining notes are on the crystal's structure and ground state.", "The crystal's relaxation moved far from the starting structure."]}, "run_times": {"this_property": ["r²SCAN+rVV10 single point with electric field gradients (32 atoms, 36 k-points): 30 s on 16 vCPUs (Intel Xeon).", "r²SCAN+rVV10 single point (32 atoms, 36 k-points): 32 s on 16 vCPUs (Intel Xeon).", "Together these used 17 vCPU-minutes."]}}